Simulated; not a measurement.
{"formula": "MoN", "space_group": "P6_3mc", "property": "the elastic constants, and the bulk, shear and Young's moduli", "method": {"name": "small strains, starting from the crystal as relaxed in rVV10", "program": "VASP 6.6.1", "run_in": "rVV10", "as_run": ["VASP strained the relaxed crystal, in rVV10."], "in_general": "The cell is strained slightly along each independent direction, its atoms are relaxed, and the elastic constants are read from the stresses, in the ground state's own method and magnetic order. The moduli are Hill's means for a dense polycrystal at 0 K. They say how a perfect crystal gives at first, and nothing of when it yields or breaks. Our DFT code, VASP or ABINIT gives the forces and stresses, and our own scripts fit the constants to them. Outside our DFT code they also relax the atoms, and they correct VASP's stress for its cutoff."}, "notes": ["VASP strained the relaxed crystal, in rVV10."], "caution": "Some of these results are doubtful; see the notes after them.", "values": {"bulk_modulus_in_GPa": 308, "shear_modulus_in_GPa": 193, "Young's_modulus_in_GPa": 478}, "structure": {"cell": {"a": 5.806, "c": 5.714}, "sites": [["Mo", "2a", 0, 0, 0], ["Mo", "6c", 0.4879, 0.5121, 0.0076], ["N", "2b", "1/3", "2/3", 0.7339], ["N", "6c", 0.1665, 0.8335, 0.2632]], "relaxed_in": "rVV10", "starting_structure": "a measured one from the Crystallography Open Database"}, "notes_on_the_results": {"notes": ["Elastic constants in GPa (atoms relaxed under strains of about 2%, x along a and y in the plane of a and b): C₁₁ = 483, C₁₂ = 162, C₁₃ = 214, C₃₃ = 673, C₄₄ = 236.", "A polycrystal, by Hill's mean: bulk modulus 308 GPa, shear modulus 193 GPa, Young's modulus 478 GPa, Poisson's ratio 0.24.", "A strain moves atoms by up to 0.12 Å, so a constant may depend on the strain's size."]}, "run_times": {"this_calculation": ["The learned potential PET-OMat, finite-difference Hessian to precondition DFT's relaxation, 5 runs (16 atoms): 7 to 16 s each on 4 vCPUs, summing to 64 s.", "VASP, rVV10 relaxation in a fixed cell for the elastic constants, 5 runs (16 atoms, 10×10×10 k-mesh): from 9.7 min (5 steps) to 2.2 h (18 steps) on 32 vCPUs, summing to 3.5 h.", "VASP, rVV10 single point for the elastic constants (16 atoms, 10×10×10 k-mesh): 3.8 min on 32 vCPUs (AMD EPYC).", "Together these used 114 vCPU-hours."]}}